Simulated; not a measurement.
{"formula": "MgAg4Ga2", "space_group": "I4/mmm", "property": "Bader charges", "method": {"name": "r²SCAN, with Bader's analysis of the density", "program": "our DFT code", "known_error": "In our tests on over 100 crystals, our DFT code's and VASP's mean charges of an element differed by 0.01 e in the median, and by about 0.3 e at most, in perchlorates, where our DFT code's match a calculation with all the electrons."}, "notes": ["A Bader charge is not an oxidation state: in a salt it's usually smaller, and in an alloy it also counts how the atoms share the space.", "Our own script averages the atoms' charges, and gives any maximum of the density on a bond between two like atoms of a non-metal or metalloid to those atoms.", "Electrons between the atoms, as in an electride, count as an atom's unless the density has a maximum there."], "values": {"mean_charges_e": {"Mg": 1.53, "Ag": -0.47, "Ga": 0.18}, "mean_basin_volumes_Å3": {"Mg": 7.7, "Ag": 21.4, "Ga": 15.6}}, "structure": {"cell": {"a": 6.859, "c": 5.296}, "sites": [["Mg", "2a", 0, 0, 0], ["Ag", "8h", 0.2983, 0.2983, 0], ["Ga", "4d", 0, 0.5, 0.25]], "relaxed_in": "r²SCAN", "starting_structure": "a calculated one from the Alexandria database"}, "ground_state": {"method": "r²SCAN", "program": "our DFT code", "energy_above_hull_meV_per_atom": 94, "magnetic_order": "none"}, "notes_on_the_results": {"notes": ["The remaining notes are on the crystal's structure and ground state.", "The crystal's relaxation began in space group C2/m with 7 atoms in the primitive cell, and ended within 0.03 Å of the higher symmetry of space group I4/mmm."]}, "run_times": {"this_property": ["Our DFT code, r²SCAN single point with Bader charges (7 atoms, 720 k-points): 19 s on 16 vCPUs (Intel Xeon)."]}}